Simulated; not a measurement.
{"formula": "BeAs2", "space_group": "P2_1/c", "property": "band gap under pressure", "method": {"name": "r²SCAN, from cells of slightly less and more volume with the shape and atoms relaxed, at 0 K", "program": "dft", "known_error": "In our tests of r²SCAN on nine mostly stiff crystals without moments, the gap's dE/d ln V was on average 1.0 eV from the measured one and its dE/dP 7 meV per GPa, though a soft crystal's error per GPa can be many times that."}, "caution": "Some of these results are doubtful; see the notes after them.", "structure": {"cell": {"a": 8.656, "b": 7.284, "c": 7.528, "beta": 102.58}, "sites": [["Be", "4e", 0.0925, 0.2488, 0.3983], ["Be", "4e", 0.3852, 0.5955, 0.7214], ["As", "4e", 0.0465, 0.7472, 0.3865], ["As", "4e", 0.241, 0.5046, 0.4462], ["As", "4e", 0.2394, 0.5073, 0.9234], ["As", "4e", 0.3983, 0.5861, 0.224]], "relaxed_in": "r²SCAN", "starting_structure": "a guess, made by putting other elements into another crystal's structure, and relaxing or resizing it with learned potentials"}, "values": {"gap_slope_with_pressure_meV_per_GPa": -6.2, "gap_slope_with_log_volume_eV": 0.44, "least_direct_gap_slope_with_log_volume_eV": 0.77, "hydrostatic_bulk_modulus_GPa": 71.2}, "ground_state": {"method": "r²SCAN", "program": "dft", "energy_above_hull_meV_per_atom": 0, "band_gap_eV": 1.01, "magnetic_order": "none"}, "notes_on_the_results": {"notes": ["With 2% less and more volume (steps of 0.02 in ln V), and the shape and atoms relaxed, the pressure changes by +1.48 and −1.37 GPa, which is a bulk modulus of 71.2 GPa. Each 1% of volume changes a by 0.33%, b by 0.34% and c by 0.33%, and the angles too.", "The r²SCAN gap changes by −9 meV when squeezed and by +9 meV when stretched, so dE/d ln V is 0.44 eV and dE/dP is −6.2 meV per GPa.", "The least direct gap changes by −16 meV when squeezed and by +15 meV when stretched, so its dE/d ln V is 0.77 eV and its dE/dP is −10.9 meV per GPa.", "A slope of under 1 eV in the volume is within the method's error, so even its sign is unsure.", "The remaining notes are on the crystal's structure and ground state.", "At its size, the gap in r²SCAN is typically 20 to 40% too narrow, by our tests, and can be under half the real one."]}, "run_times": {"this_property": ["r²SCAN relaxation in a fixed cell, 7 runs (24 atoms, 90 k-points): from 19 s (1 step) to 47 s (4 steps) on 16 vCPUs, summing to 4.1 min.", "r²SCAN single point with band energies, 3 runs (24 atoms, 24 k-points, bands at 34 k-points): 12 to 15 s each on 16 vCPUs (AMD EPYC), summing to 42 s.", "Together these used 77 vCPU-minutes."]}}